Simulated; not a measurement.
{"formula": "Sr3IrO6", "space_group": "P2_1/c", "property": "Bader charges", "method": {"name": "r²SCAN, with Bader's analysis of the density", "program": "our DFT code", "known_error": "In our tests on over 100 crystals, our DFT code's and VASP's mean charges of an element differed by 0.01 e in the median, and by about 0.3 e at most, in perchlorates, where our DFT code's match a calculation with all the electrons."}, "notes": ["A Bader charge is not an oxidation state: in a salt it's usually smaller, and in an alloy it also counts how the atoms share the space.", "Our own script averages the atoms' charges, and gives any maximum of the density on a bond between two like atoms of a non-metal or metalloid to those atoms.", "The values leave out spin–orbit coupling.", "The remaining notes are on the crystal's structure and ground state.", "With spin–orbit coupling a gap in r²SCAN is usually too narrow, so it needn't be nearer the real one than the gap without.", "The magnetic orders were compared without spin–orbit coupling, which is strong on Ir, and can change which is lowest.", "r²SCAN can choose the wrong magnetic order, or give one to a crystal that really has none."], "caution": "The crystal's structure or ground state is in some doubt; see the notes after the results.", "structure": {"cell": {"a": 5.816, "b": 6.056, "c": 10.134, "beta": 124.64}, "sites": [["Sr", "2a", 0, 0, 0], ["Sr", "4e", 0.2627, 0.0537, 0.7476], ["Ir", "2d", 0.5, 0, 0.5], ["O", "4e", 0.1821, 0.0419, 0.2812], ["O", "4e", 0.2757, 0.6762, 0.0451], ["O", "4e", 0.3921, 0.2355, 0.0609]], "relaxed_in": "r²SCAN", "starting_structure": "a calculated one from the Open Quantum Materials Database"}, "values": {"mean_charges_e": {"Sr": 1.61, "Ir": 2.3, "O": -1.19}, "mean_basin_volumes_Å3": {"Sr": 16.6, "Ir": 10.5, "O": 14.4}}, "ground_state": {"method": "r²SCAN", "program": "our DFT code", "energy_above_hull_meV_per_atom": 14, "magnetic_order": "antiferromagnetic"}, "notes_on_the_results": {"notes": ["The remaining notes are on the crystal's structure and ground state.", "The crystal lies 14 meV per atom above another structure of this formula, one built by analogy with a form of Sr₃WO₆, in space group P1.", "Without a U, the gap in r²SCAN of a compound with moments on an open d shell can be several times too narrow."]}, "run_times": {"this_property": ["Our DFT code, r²SCAN single point with Bader charges (20 atoms, 140 k-points, spin-polarised): 29 s on 16 vCPUs (AMD EPYC)."]}}